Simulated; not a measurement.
{"formula": "La4Si2O7S3", "space_group": "I4_1/amd", "property": "point defect", "of": {"defect": "S vacancy", "site": ["S", "4a", 0, 0.75, 0.125]}, "method": {"name": "r²SCAN supercell at one k-point, searched from several starting structures in PBEsol, corrected for its size, and set against HSE06's band edges", "program": "VASP 6.6.1, with our DFT code for the band edges and the permittivity, and pydefect 0.10.1 for the correction", "known_error": "Seven anion vacancies' levels were 0.6 eV from measured ones on average; formation energies were 0.5 eV off for Schottky and Frenkel pairs, nearly all in halides, and a like calculation of neutral oxygen vacancies was 0.8 eV off."}, "notes": ["The remaining notes are on the crystal's structure and ground state.", "The gap in r²SCAN is typically 20 to 30% too narrow, by our tests."], "caution": "Some of these results are doubtful; see the notes after them.", "values": {"host_band_gap_eV": 3.74, "stable_charges": [2, 1, 0], "further_charges_may_be_stable": true, "transition_levels": [{"charges": "+2/+1", "above_valence_band_eV": 2.5, "below_conduction_band_eV": 1.24}, {"charges": "+1/0", "above_valence_band_eV": 3.31, "below_conduction_band_eV": 0.43}], "formation_energy_with_fermi_level_at_valence_band_top_eV": {"+2": -3.78, "+1": -1.28, "0": 2.03}, "formation_energy_with_fermi_level_in_mid_gap_eV": -0.04, "growth_for_these_energies": {"favours_the_defect": "most", "chemical_potentials_from_elements_at_0_K_eV": {"S": -2.68}, "in_equilibrium_with": ["elemental Si", "solid La₂Si₂O₇ from the Materials Project", "solid La₂O₂S from the Materials Project"]}, "opposite_growth": {"chemical_potentials_from_elements_at_0_K_eV": {"S": 0.0}, "in_equilibrium_with": ["elemental S"], "adds_to_formation_energy_eV": 2.68}, "unpaired_electrons": {"+2": 0, "+1": 1, "0": 0}, "capture_of_a_carrier": {"charge_before": 1, "captures": "hole", "zero_phonon_line_eV": 2.5, "relaxation_energy_eV": 0.72, "mean_phonon_energy_meV": 42, "huang_rhys_factor": 17.1, "classical_barrier_to_nonradiative_capture_eV": 1.11, "emission_peak_if_radiative_eV": 1.78, "emission_width_at_300_K_eV": 0.5}}, "structure": {"origin_choice": 2, "cell": {"a": 12.159, "c": 14.443}, "sites": [["La", "16g", 0.1709, 0.4209, 0.875], ["La", "16h", 0, 0.0124, 0.3424], ["Si", "16h", 0, 0.1266, 0.0977], ["O", "8e", 0, 0.25, 0.1435], ["O", "16h", 0, 0.0264, 0.1742], ["O", "32i", 0.1164, 0.11, 0.044], ["S", "4a", 0, 0.75, 0.125], ["S", "4b", 0, 0.25, 0.375], ["S", "16f", 0.3506, 0, 0]], "relaxed_in": "r²SCAN", "starting_structure": "a measured one from the Crystallography Open Database"}, "ground_state": {"method": "r²SCAN", "program": "our DFT code", "energy_above_hull_meV_per_atom": 0, "magnetic_order": "none"}, "notes_on_the_results": {"notes": ["Charges from +2 to 0 were calculated, in a supercell of 64 atoms whose images lie 11.2 Å apart. There, at one mean-value k-point, away from Γ, VASP relaxed seven defect structures with PBEsol, and then, with r²SCAN, the best at each charge that the defect held. A relaxation stops, often at its first step in the second functional, once it is predicted to gain under 4 meV more in the first or 8 meV in the second, and that gain is counted. One that runs out of steps may have up to 50 meV left. The size correction (after Kumagai and Oba) uses a static permittivity of 17.3 to 18.4 by axis. Of three sites it is on the one that is lowest at a charge of +2, by 1.05 and 1.06 eV in PBEsol. Its other charges were started only there, and on another site its levels may differ.", "Aligned by the mean electrostatic potential, HSE06's valence-band top lies 0.42 eV below r²SCAN's, and its conduction-band bottom 0.32 eV above r²SCAN's, whose gap is 3.01 eV with the supercell's settings. Unless it is said below, a deep level stays put while those edges move, so its depth changes by that edge's shift.", "At a charge of +2, its 4 nearest La (at first 2.94 Å away) move about 0.2 Å outwards, its 12 nearest O (at first 3.29 to 3.43 Å away) move about 0.15 Å inwards, and its 4 nearest Si (at first 3.55 Å away) move about 0.1 Å inwards. At a charge of +1, with one unpaired electron and 72% of the atoms' spin on four La, its 4 nearest La (at first 2.94 Å away) move about 0.1 Å outwards, its 12 nearest O (at first 3.29 to 3.43 Å away) move about 0.05 Å inwards, and its 4 nearest Si (at first 3.55 Å away) move about 0.05 Å inwards. At a charge of 0, its 4 nearest La (at first 2.94 Å away) move about 0.05 Å outwards, its 12 nearest O (at first 3.29 to 3.43 Å away) move about 0.05 Å inwards, and its 4 nearest Si (at first 3.55 Å away) move by under 0.05 Å on average.", "At a charge of +1 the defect can capture a hole from the valence-band top, which frees 2.50 eV. The atoms then move, by 3.2 amu^½ Å in mass-weighted distance, and give 0.72 eV to phonons, so the emission peaks at 1.78 eV. Of that relaxation, 0.30 eV is the correction for the cell's size, mostly for the ions' polarisation beyond it. The motion and its forces are only those within the cell. By the forces that set off that motion, the phonons' mean energy is 42 meV, and so the Huang–Rhys factor is 17. That makes the band 0.41 eV wide at half its height in the cold, and 0.50 eV at 300 K. The two states' parabolas cross 1.1 eV up, which is the classical barrier to capture without light. Any error in HSE06's gap passes into these energies. Stiff modes rule the phonons' mean energy, so the Huang–Rhys factor is a lower bound. The hole is taken from its band's edge, though by this method it first traps itself in this crystal, by 0.75 eV, which would lower the zero-phonon line by as much. In our tests in GaN, this method's emission peaks were 0.15 to 0.9 eV too low.", "Much of the conduction-band bottom lies on La, whose 4f levels r²SCAN misplaces, so the defect's levels are less sure than usual. No run was made at a negative charge, since the search stops where PBEsol shows no level of the defect's own for more electrons, so such a state isn't ruled out.", "O₂ is taken as no richer than at 1000 K and 1 bar, and all else is at 0 K. With the Fermi level less than 1.89 eV above the valence-band top its energy is below zero, so it would form until it had pushed the Fermi level back.", "HSE06 often makes so wide a gap too narrow, by a few tenths of an eV or, in the widest, by over 2 eV, so levels may lie further from one edge or both than is given, and one just inside the true gap may be missed. The edges' error also passes into the formation energies of charged states, and of those with a shallow or localised carrier."]}, "run_times": {"this_property": ["Our DFT code, r²SCAN single point (64 atoms, 2×2×2 k-mesh): 18 s on 4 vCPUs (AMD EPYC 9R45).", "Our DFT code, HSE06 single point with band energies (64 atoms, 2×2×2 k-mesh, bands at 1 k-point): 7.5 min on 32 vCPUs (Intel Xeon).", "Our DFT code, r²SCAN single point with band energies (64 atoms, 16 k-points, bands at 4 k-points): 15 s on 16 vCPUs (Intel Xeon).", "Our DFT code, r²SCAN DFPT Γ-point phonons, permittivity and Born charges with their ground state (64 atoms, 16 k-points, further k-points of its own for the field's response): 5.3 min on 16 vCPUs (AMD EPYC).", "pydefect, finite-size charge corrections, 9 runs: 2 to 3 s each on 4 vCPUs (AMD EPYC), summing to 21 s.", "Its runs, timed or not, include those on the perfect crystal, and any on an element, but not those behind its hull of competing phases."]}}